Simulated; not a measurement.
{"formula": "ZnMn2Te4", "space_group": "Fd-3m", "property": "surface energy and work function", "of": {"face": "(1 1 0)", "terminations": ["half a plane of Te, with Mn at 0.12 Å beneath it as cut", "half a plane of Te, with ZnMnTe2 at 1.91 Å beneath it as cut"]}, "method": {"name": "r²SCAN+rVV10 on a slab", "program": "dft", "known_error": "In our r²SCAN tests on four faces of Fe and Ni, work functions were 0.25 to 1.0 eV too low, and Fe's mean surface energy matched measurement; other magnets' are untested."}, "notes": ["The slab was started in the crystal's magnetic order, and no other was tried at the face.", "The surface stress is rough: in our test on one face of a metal, it went from 0.8 to 1.9 N/m with the mesh and the thickness.", "The moments are sizes, for each element's outermost atoms, however deep those lie. Each is within a sphere whose radius is about 0.4 of its atom's shortest bond, so a change in that bond at the face changes the value by that alone.", "The cut leaves half of one plane on each side, and a face that ends in a whole plane can have very different values.", "The cut breaks 7.5 Mn–Te (2.79 Å) and 3.2 Zn–Te (2.62 Å) bonds per nm², for the two new faces together.", "The slab's two sides differ, so its energy and stress are their means, and any pair of numbers is in the order of the terminations.", "The slab is bare and stoichiometric. A learned potential (PET-OMat) chose its cut and starting positions, from which r²SCAN+rVV10 relaxed it, with its middle held. A reconstruction may have been missed, and no other thickness was tried.", "The values leave out spin–orbit coupling.", "The remaining notes are on the crystal's structure and ground state.", "r²SCAN+rVV10 can give a metal moments that are too large, or that the real one lacks, and can choose the wrong order."], "caution": "Some of these results are doubtful; see the notes after them.", "values": {"mean_surface_energy_J_per_m2": 0.63, "work_function_eV": [4.96, 5.12], "mean_tensile_surface_stress_averaged_over_directions_N_per_m": 0.0, "outer_atoms_move_out_from_slab_middle_A": [{"Te": 0.34}, {"Te": -0.19}], "moment_within_spheres_of_topmost_atoms_μB": [{"Mn": 4.23}, {"Mn": 3.93}], "their_moment_within_spheres_in_the_crystal_μB": [{"Mn": 4.1}, {"Mn": 4.1}]}, "structure": {"origin_choice": 2, "cell": {"a": 11.463}, "sites": [["Zn", "8a", 0.125, 0.125, 0.125], ["Mn", "16d", 0.5, 0.5, 0.5], ["Te", "32e", 0.2571, 0.2571, 0.2571]], "relaxed_in": "r²SCAN+rVV10", "starting_structure": "a calculated one from the Materials Project", "slab": {"atoms": 42, "thickness_A": 12.2, "surface_cell": {"a": 8.11, "b": 11.46, "gamma": 90.0}}}, "ground_state": {"method": "r²SCAN+rVV10", "program": "dft", "energy_above_hull_meV_per_atom": 38, "magnetic_order": "ferromagnetic"}, "notes_on_the_results": {"notes": ["Relaxing moves Zn atoms by up to 1.2 Å, so the values are of a face that has rearranged, and may no longer end as it was cut.", "Another cut of this face gives 0.55 J/m², as the mean of its two sides.", "The remaining notes are on the crystal's structure and ground state.", "The Mn ions lie on a symmetry axis and, by a rough count from the net moment, may have their d level partly filled, and no run started from a Jahn–Teller distortion that alternates from ion to ion. So r²SCAN+rVV10 could have missed a gap that needs such a distortion, or an order of the orbitals or charges."]}, "run_times": {"this_property": ["The learned potential PET-OMat, first guess at the structure, which DFT may not use (14 atoms): 13 s on 4 vCPUs (Intel Xeon).", "The learned potential PET-OMat, screening and relaxations of candidate slabs, 3 runs (at most 96 atoms): from 90 s (1 face) to 3.9 min (8 faces) on 16 vCPUs (AMD EPYC), summing to 7.6 min.", "r²SCAN+rVV10 relaxation in a fixed cell, 6 runs (spin-polarised, cell with vacuum): from 52 s (28 atoms, 25 k-points, 4 steps) to 3.9 min (56 atoms, 15 k-points, 5 steps) on 16 vCPUs (AMD EPYC), summing to 16 min.", "r²SCAN+rVV10 single point, 11 runs (spin-polarised): from 57 s (28 atoms, 49 k-points, cell with vacuum) to 5.2 min (56 atoms, 28 k-points, cell with vacuum) on 16 vCPUs (AMD EPYC), summing to 27 min.", "Together these used 13 vCPU-hours.", "These runs were for 6 cuts of its faces together."]}}